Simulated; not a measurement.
{"formula": "Li3MnSbO6", "space_group": "C2", "property": "Bader charges", "method": {"name": "r²SCAN+U (U = 1.7 eV on Mn), with Bader's analysis of the density", "program": "our DFT code", "known_error": "In our tests on over 100 crystals, our DFT code's and VASP's mean charges of an element differed by 0.01 e in the median, and by about 0.3 e at most, in perchlorates, where our DFT code's match a calculation with all the electrons."}, "notes": ["A Bader charge is not an oxidation state: in a salt it's usually smaller, and in an alloy it also counts how the atoms share the space.", "Our own script averages the atoms' charges, and gives any maximum of the density on a bond between two like atoms of a non-metal or metalloid to those atoms.", "The values leave out spin–orbit coupling.", "The remaining notes are on the crystal's structure and ground state.", "In our tests on oxides, the gap in r²SCAN with a U missed measured ones by 0.5 eV on average, and was about as often too wide as too narrow.", "r²SCAN+U can choose the wrong magnetic order, or give one to a crystal that really has none."], "caution": "The crystal's structure or ground state is in some doubt; see the notes after the results.", "structure": {"cell": {"a": 5.148, "b": 8.737, "c": 5.245, "beta": 111.95}, "sites": [["Li", "2a", 0, 0, 0], ["Li", "2a", 0, 0.3731, 0], ["Li", "2b", 0, 0.848, 0.5], ["Mn", "2b", 0, 0.5212, 0.5], ["Sb", "2b", 0, 0.1844, 0.5], ["O", "4c", 0.2136, 0.3611, 0.7262], ["O", "4c", 0.2373, 0.5222, 0.2892], ["O", "4c", 0.2396, 0.1722, 0.282]], "relaxed_in": "r²SCAN+U (U = 1.7 eV on Mn)", "starting_structure": "a calculated one from the Open Quantum Materials Database"}, "values": {"mean_charges_e": {"Li": 0.91, "Mn": 1.98, "Sb": 3.02, "O": -1.29}, "mean_basin_volumes_Å3": {"Li": 3.0, "Mn": 6.7, "Sb": 8.9, "O": 14.1}}, "ground_state": {"method": "r²SCAN+U", "program": "our DFT code", "energy_above_hull_meV_per_atom": 46, "magnetic_order": "antiferromagnetic"}, "notes_on_the_results": {"notes": ["The remaining notes are on the crystal's structure and ground state.", "Another structure of this formula, one from OQMD in space group C2 too but with its atoms arranged differently, lies 6 meV per atom below the crystal."]}, "run_times": {"this_property": ["Our DFT code, r²SCAN+U single point with Bader charges (22 atoms, 256 k-points, spin-polarised): 54 s on 16 vCPUs (Intel Xeon)."]}}